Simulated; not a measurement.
{"formula": "La3OS3", "space_group": "Pnma", "property": "effective masses", "method": {"name": "r²SCAN without spin–orbit coupling or phonons, as the bare bands' conductivity masses, averaged over each edge's carriers at 300 K", "program": "The DFT code and BoltzTraP2 26.3.1", "known_error": "Our tests don't cover masses that fail their checks, or that are from a gap under 0.1 eV."}, "notes": ["Carrier masses, by BoltzTraP2 on the DFT code's bands in r²SCAN without spin–orbit coupling, whose gap is 0.07 eV. They are averaged over the carriers in all of a band edge's valleys at 300 K, with one relaxation time. Below, k is in the reciprocal axes of the conventional cell. The figures in these notes are only a guide, and aren't given as values.", "The remaining notes are on the crystal's structure and ground state.", "r²SCAN can choose the wrong magnetic order, or give one to a crystal that really has none."], "caution": "Some of these results are doubtful; see the notes after them.", "structure": {"cell": {"a": 11.89, "b": 4.118, "c": 13.247}, "sites": [["La", "4c", 0.033, 0.25, 0.1556], ["La", "4c", 0.1078, 0.25, 0.6097], ["La", "4c", 0.2435, 0.25, 0.8727], ["O", "4c", 0.0515, 0.25, 0.8035], ["S", "4c", 0.068, 0.25, 0.3878], ["S", "4c", 0.2708, 0.25, 0.216], ["S", "4c", 0.3529, 0.25, 0.5077]], "relaxed_in": "r²SCAN", "starting_structure": "a calculated one from the Alexandria database"}, "values": {"electron_mass_mₑ": null, "hole_mass_mₑ": null}, "ground_state": {"method": "r²SCAN", "program": "dft", "energy_above_hull_meV_per_atom": 25, "magnetic_order": "antiferromagnetic"}, "notes_on_the_results": {"notes": ["Electrons, whose edge lies at a point near k = (0.46, 0, 0.49): 0.46 mₑ along a, 0.55 along c and 0.70 along b, with a harmonic mean of 0.55. Their density-of-states mass, with all bands and valleys, is 0.91 mₑ. At the edge's own wavevector, the next band of its spin lies 0.02 eV higher. Among the states within 0.1 eV of the edge, that vertical distance falls to zero.", "Holes, whose edge lies at a point near k = (0, 0.1, 0): 0.95 mₑ along b, 0.99 along c and 1.19 along a, with a harmonic mean of 1.03. Their density-of-states mass, with all bands and valleys, is 1.56 mₑ. At the edge's own wavevector, the next band of its spin lies 0.58 eV lower. Among the states within 0.1 eV of the edge, that vertical distance falls to about 0.21 eV.", "With a gap under 0.1 eV the masses are unsure, since a slight error in the levels could close it, or change a light mass greatly.", "The remaining notes are on the crystal's structure and ground state.", "In r²SCAN, a gap as narrow as this crystal's is often half the real one, or less."]}, "run_times": {"this_property": ["r²SCAN single point with band energies, 7 runs (28 atoms, 72 k-points, spin-polarised): from 37 s (bands at 2 k-points) to 15 min (bands at 320 k-points) on 16 vCPUs, summing to 50 min.", "BoltzTraP2, band interpolation and Boltzmann transport (28 atoms, 12 bands, 543 irreducible k-points): 9 s on 4 vCPUs (AMD EPYC).", "Together these used 13 vCPU-hours."]}}